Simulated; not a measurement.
{"material": "amorphous SiO₂/largely crystalline HfO₂ with an oxide layer of 75% Pb and 25% Ce", "family": "dipole layers between amorphous silica and largely crystalline hafnia", "design": {"dopant": "Pb", "codopant": "Ce", "share": 25}, "added_cations_1e14_per_cm2": {"Ce": 1.81, "Pb": 5.44}, "method": "Learned potentials made this structure. NEP89 quenched the two films, and PET-MAD relaxed them, and then, with every mass set to 25 u, melted the middle of the stack at 5000 K, held it at 3200 K for 4.5 ps, cooled it to 1400 K in 9 ps and then to 100 K, and relaxed it. r²SCAN at 500 eV (PAW, Γ point, dipole correction) then relaxed it for up to 12 steps, towards 0.12 eV/Å. Atoms tagged 0 stayed where the potentials put them, and those tagged 2 moved as one body. The undoped stacks' and crystalline oxides' values were calculated beforehand in the DFT code, with the same PAW files. A threshold shift is the vacuum step of a blank, which is the same stack with a layer of HfO₂, less this stack's.", "check_against_measurements": "This method missed its check: for six elements, differences between mean shifts were 0.32 V off, where 0.25 was allowed and predicting no change gives 0.44. That supports a large change's direction, and not its size. The other quantities are unchecked. No measured shift was compared for Ce. No measured shift was compared for Pb.", "limits": "There is no silicon channel, gate metal or fixed charge, and the layer was put at the interface by hand. The potentials have no explicit long-range electrostatics. PET-MAD's energies favour large dipoles more than r²SCAN's do, so it probably exaggerates differences between layers. The slab's free faces can set its gap. The melt's height is fixed by an assumed volume for each oxide, which the added thickness mostly repeats.", "note": "This is one small glass. Its step scatters from glass to glass by 0.6 to 1.2 V, depending on the layer, so only the mean of many is a prediction. A state's shares are as the DFT code divides it among the atoms, and another division would give other shares.", "zero_of_the_shifts": "The blank only adds HfO₂ to HfO₂, which should shift nothing, yet its vacuum step lies 0.26 ± 0.05 V from that of the stack with no layer, for an unknown cause. So the zero of these shifts is unsure by about that much, and those from the blank were mostly more negative than the measured ones.", "threshold_shift_of_all_cells_V": {"mean": -0.707, "standard_error": 0.065, "cells": 122, "mean_from_the_stack_with_no_layer": -0.448}, "left_out_of_the_mean_because": "the gap was under 0.2 eV", "r2SCAN": {"vacuum_step_hafnia_less_silica_eV": -1.786, "slab_gap_eV": 0.117, "highest_filled_state_shares": {"O": 0.13, "Si": 0.01, "Hf": 0.01, "Pb": 0.14, "Ce": 0.72}, "lowest_empty_state_shares": {"O": 0.05, "Si": 0.0, "Hf": 0.01, "Pb": 0.02, "Ce": 0.92}, "threshold_shift_V": 0.731, "largest_force_left_eV_per_angstrom": 0.076, "dopants": {"Ce": {"effective_coordination_number": 5.01, "oxygen_bond_angstrom": 2.319, "share_of_its_oxygens_on_Si": 0.58, "share_of_its_oxygens_on_Hf": 0.33}, "Pb": {"effective_coordination_number": 3.29, "oxygen_bond_angstrom": 2.342, "share_of_its_oxygens_on_Si": 0.56, "share_of_its_oxygens_on_Hf": 0.38}}, "Si_O_Si_bridges": 41, "oxygens_on_one_Si": 14, "O_O_bonds": 1}, "structure_from_the_learned_potentials": {"cell_angstrom": [10.5, 10.5, 30.0], "elements": "O Si O O O Si Si Si Si O O Si O O Si O O Si O O O Si O O O O O Si Si Si O O O O O Si O Si O Si O O O Si Si O O O Si Si O O Si O Si O O O O O O Si O O Si O O O O O O Si Hf O O Hf O Hf O Hf O O Hf O Hf O O O O O Hf Hf Hf O O Hf O O O Hf O Hf O Hf O O O O Hf Hf Hf Hf O Hf O O O Hf O O O O O Hf O Hf O O O O Hf O O O O Hf O O O O O Hf O O Pb O O O O O O Pb Ce Ce O O O Pb Pb Pb O Pb", "tags": "000101101000011110101101111000110100010111000001100111101000011001010111222211211122221111112221221122221111221112222112212122111112211121222211111111111111111111", "positions_angstrom": [[9.705, 2.914, 5.454], [5.353, 4.503, 6.865], [2.316, 9.972, 5.979], [6.253, 3.784, 10.73], [0.91, 6.389, 7.794], [9.295, 6.336, 12.254], [3.09, 9.866, 11.774], [0.956, 6.766, 6.195], [1.63, 7.201, 11.79], [6.154, 0.969, 8.06], [7.594, 1.298, 5.892], [10.492, 2.656, 8.604], [0.578, 3.699, 7.509], [7.721, 8.918, 9.983], [4.988, 2.84, 11.094], [1.538, 7.293, 10.177], [9.97, 10.418, 10.268], [9.18, 1.547, 6.23], [5.061, 9.721, 10.048], [6.654, 5.392, 6.485], [1.269, 3.324, 11.778], [3.979, 0.524, 14.504], [1.204, 1.643, 8.982], [8.814, 0.404, 14.775], [8.637, 9.643, 12.437], [2.076, 10.272, 10.558], [5.377, 2.301, 12.552], [7.882, 5.614, 7.491], [3.874, 9.891, 6.515], [2.011, 6.292, 8.98], [9.65, 4.755, 12.196], [6.345, 6.405, 10.051], [5.508, 2.968, 6.348], [2.286, 5.76, 12.17], [10.183, 0.298, 5.881], [0.75, 9.684, 6.444], [4.953, 0.424, 5.812], [7.689, 7.33, 9.749], [9.308, 1.839, 7.829], [2.323, 4.426, 11.238], [9.516, 2.159, 12.507], [3.781, 3.843, 11.439], [0.666, 5.363, 5.372], [6.073, 1.426, 6.494], [3.725, 6.947, 6.677], [9.153, 5.271, 6.646], [5.13, 4.514, 8.486], [2.1, 4.831, 9.683], [10.127, 3.336, 11.592], [10.303, 4.247, 6.187], [4.221, 5.457, 6.22], [9.89, 3.255, 9.989], [0.892, 0.087, 9.443], [7.465, 0.855, 11.012], [6.324, 4.847, 9.54], [3.804, 10.355, 8.079], [8.292, 6.557, 13.493], [2.442, 7.147, 5.742], [4.506, 8.368, 6.44], [0.769, 9.697, 8.077], [0.193, 8.203, 5.978], [8.447, 10.086, 10.849], [3.064, 0.32, 13.094], [7.91, 7.113, 8.141], [4.909, 0.551, 9.029], [2.582, 8.403, 12.295], [7.689, 4.542, 8.712], [4.507, 1.822, 9.945], [3.37, 6.848, 8.274], [4.708, 10.03, 11.424], [8.809, 6.731, 10.757], [9.63, 1.083, 16.048], [0.954, 6.5, 24.189], [0.946, 2.497, 22.621], [0.954, 5.023, 22.806], [4.452, 1.246, 24.202], [0.285, 0.655, 19.949], [4.559, 7.717, 20.406], [2.704, 5.349, 24.622], [1.185, 2.237, 20.514], [5.906, 0.895, 17.648], [0.566, 8.397, 18.649], [6.202, 3.909, 23.095], [6.204, 0.097, 24.628], [0.95, 1.242, 24.201], [7.95, 10.276, 22.807], [10.08, 5.226, 17.244], [4.569, 3.467, 18.851], [2.69, 8.412, 20.865], [1.302, 5.931, 19.382], [6.809, 2.539, 17.01], [4.411, 2.384, 20.554], [7.952, 6.498, 24.192], [4.449, 7.746, 22.614], [0.952, 10.278, 22.8], [9.96, 4.865, 19.275], [2.701, 2.539, 24.576], [7.947, 2.499, 22.616], [7.538, 3.338, 18.835], [9.669, 9.903, 18.982], [6.205, 7.789, 24.569], [7.951, 1.247, 24.2], [4.453, 10.274, 22.813], [2.702, 3.907, 23.1], [9.631, 3.407, 20.798], [6.242, 8.919, 20.954], [6.002, 1.138, 20.554], [6.729, 2.81, 14.995], [6.202, 9.16, 23.097], [9.701, 9.163, 23.086], [6.384, 10.148, 19.197], [2.785, 4.611, 18.744], [5.556, 0.218, 14.19], [4.453, 6.493, 24.197], [2.696, 7.792, 24.567], [9.694, 2.543, 24.578], [7.948, 7.748, 22.607], [0.862, 7.589, 20.497], [8.027, 5.882, 18.853], [9.703, 5.354, 24.62], [4.451, 5.022, 22.806], [2.915, 1.232, 20.086], [9.702, 7.794, 24.557], [6.116, 4.937, 19.189], [4.449, 2.495, 22.617], [2.701, 9.16, 23.092], [9.706, 6.277, 20.719], [2.775, 3.726, 20.943], [0.523, 1.615, 15.405], [4.69, 9.03, 18.858], [7.979, 7.415, 20.46], [9.703, 0.099, 24.617], [6.202, 5.347, 24.62], [9.68, 8.828, 20.905], [2.617, 4.625, 16.844], [7.787, 2.321, 20.529], [2.698, 0.097, 24.621], [6.227, 6.417, 20.609], [7.952, 5.026, 22.804], [0.954, 7.748, 22.603], [6.199, 2.54, 24.571], [9.7, 3.911, 23.101], [6.207, 3.721, 20.953], [4.205, 6.072, 19.187], [3.028, 10.314, 17.795], [8.74, 2.259, 16.714], [3.405, 10.046, 15.639], [8.968, 7.511, 16.093], [7.874, 8.728, 18.893], [0.999, 3.43, 18.925], [0.173, 7.231, 12.506], [1.734, 3.485, 15.126], [7.226, 1.225, 13.171], [8.199, 5.608, 16.317], [8.182, 0.743, 19.401], [6.323, 4.645, 17.056], [3.698, 2.116, 14.946], [7.688, 8.556, 14.378], [4.959, 3.853, 14.246], [0.198, 0.342, 13.265], [9.942, 10.398, 17.087], [0.695, 7.235, 16.704]]}, "structure_after_r2SCAN": {"cell_angstrom": [10.5, 10.5, 30.0], "elements": "O Si O O O Si Si Si Si O O Si O O Si O O Si O O O Si O O O O O Si Si Si O O O O O Si O Si O Si O O O Si Si O O O Si Si O O Si O Si O O O O O O Si O O Si O O O O O O Si Hf O O Hf O Hf O Hf O O Hf O Hf O O O O O Hf Hf Hf O O Hf O O O Hf O Hf O Hf O O O O Hf Hf Hf Hf O Hf O O O Hf O O O O O Hf O Hf O O O O Hf O O O O Hf O O O O O Hf O O Pb O O O O O O Pb Ce Ce O O O Pb Pb Pb O Pb", "tags": "000101101000011110101101111000110100010111000001100111101000011001010111222211211122221111112221221122221111221112222112212122111112211121222211111111111111111111", "positions_angstrom": [[9.705, 2.914, 5.454], [5.353, 4.503, 6.865], [2.316, 9.972, 5.979], [6.268, 3.768, 10.723], [0.91, 6.389, 7.794], [9.304, 6.312, 12.252], [3.1, 9.848, 11.752], [0.956, 6.766, 6.195], [1.629, 7.186, 11.78], [6.154, 0.969, 8.06], [7.594, 1.298, 5.892], [10.492, 2.656, 8.604], [0.578, 3.699, 7.509], [7.736, 8.914, 9.901], [5.015, 2.815, 11.112], [1.527, 7.288, 10.167], [9.987, 10.426, 10.219], [9.18, 1.547, 6.23], [5.095, 9.7, 10.011], [6.654, 5.392, 6.485], [1.315, 3.293, 11.722], [3.974, 0.534, 14.465], [1.204, 1.643, 8.982], [8.988, 0.264, 14.738], [8.655, 9.611, 12.316], [2.107, 10.248, 10.516], [5.4, 2.257, 12.543], [7.882, 5.614, 7.491], [3.874, 9.891, 6.515], [2.011, 6.292, 8.98], [9.719, 4.743, 12.172], [6.344, 6.398, 10.047], [5.508, 2.968, 6.348], [2.283, 5.744, 12.146], [10.183, 0.298, 5.881], [0.75, 9.684, 6.444], [4.953, 0.424, 5.812], [7.687, 7.327, 9.749], [9.308, 1.839, 7.829], [2.36, 4.412, 11.211], [9.565, 2.119, 12.457], [3.826, 3.861, 11.42], [0.666, 5.363, 5.372], [6.073, 1.426, 6.494], [3.725, 6.947, 6.677], [9.153, 5.271, 6.646], [5.13, 4.514, 8.486], [2.126, 4.828, 9.659], [10.167, 3.308, 11.575], [10.303, 4.247, 6.187], [4.221, 5.457, 6.22], [9.903, 3.282, 9.969], [0.909, 0.086, 9.434], [7.475, 0.86, 10.887], [6.325, 4.837, 9.548], [3.804, 10.355, 8.079], [8.309, 6.462, 13.503], [2.442, 7.147, 5.742], [4.506, 8.368, 6.44], [0.769, 9.697, 8.077], [0.193, 8.203, 5.978], [8.442, 10.095, 10.766], [3.079, 0.32, 13.04], [7.91, 7.113, 8.141], [4.909, 0.551, 9.029], [2.587, 8.385, 12.28], [7.689, 4.542, 8.712], [4.502, 1.807, 9.952], [3.37, 6.848, 8.274], [4.719, 9.953, 11.385], [8.791, 6.718, 10.769], [9.913, 0.993, 15.888], [1.219, 6.194, 23.931], [1.211, 2.192, 22.363], [1.219, 4.718, 22.547], [4.717, 0.94, 23.944], [0.605, 0.365, 19.798], [4.83, 7.502, 20.138], [2.969, 5.044, 24.363], [1.418, 2.037, 20.212], [6.334, 0.714, 17.392], [0.773, 8.132, 18.41], [6.467, 3.604, 22.837], [6.469, -0.208, 24.37], [1.216, 0.937, 23.943], [8.215, 9.971, 22.549], [10.33, 5.146, 16.968], [4.837, 3.268, 18.596], [2.948, 8.18, 20.624], [1.572, 5.665, 19.168], [7.121, 2.429, 16.797], [4.669, 2.162, 20.261], [8.218, 6.193, 23.934], [4.714, 7.441, 22.356], [1.217, 9.972, 22.542], [10.193, 4.658, 18.936], [2.966, 2.234, 24.318], [8.212, 2.194, 22.358], [7.861, 3.199, 18.642], [9.947, 9.691, 18.76], [6.47, 7.483, 24.311], [8.216, 0.942, 23.942], [4.718, 9.968, 22.554], [2.967, 3.602, 22.842], [9.923, 3.155, 20.554], [6.522, 8.69, 20.712], [6.246, 0.916, 20.271], [6.934, 2.734, 14.835], [6.467, 8.855, 22.839], [9.966, 8.858, 22.828], [6.651, 9.947, 18.905], [3.049, 4.408, 18.435], [5.527, 0.154, 14.209], [4.718, 6.188, 23.938], [2.961, 7.486, 24.308], [9.96, 2.238, 24.32], [8.213, 7.443, 22.349], [1.114, 7.318, 20.224], [8.261, 5.728, 18.627], [9.968, 5.049, 24.361], [4.716, 4.717, 22.548], [3.172, 1.064, 19.657], [9.968, 7.489, 24.298], [6.378, 4.756, 18.934], [4.714, 2.19, 22.358], [2.966, 8.854, 22.834], [9.96, 6.03, 20.442], [3.022, 3.442, 20.718], [0.727, 1.536, 15.127], [4.977, 8.809, 18.615], [8.239, 7.193, 20.172], [9.968, -0.206, 24.359], [6.468, 5.042, 24.362], [9.934, 8.57, 20.672], [2.919, 4.509, 16.563], [8.05, 2.111, 20.274], [2.963, -0.208, 24.362], [6.477, 6.21, 20.378], [8.217, 4.721, 22.546], [1.22, 7.443, 22.345], [6.464, 2.235, 24.312], [9.965, 3.606, 22.842], [6.445, 3.483, 20.715], [4.451, 5.865, 18.954], [2.994, 9.908, 17.741], [9.058, 2.189, 16.564], [3.313, 10.109, 15.598], [9.288, 7.579, 15.862], [8.146, 8.539, 18.624], [1.25, 3.204, 18.608], [0.175, 7.222, 12.498], [1.794, 3.461, 14.887], [7.255, 1.077, 13.134], [8.417, 5.6, 15.929], [8.484, 0.515, 19.24], [6.552, 4.497, 16.864], [3.746, 2.146, 14.847], [7.655, 8.532, 14.522], [5.106, 3.849, 14.266], [0.18, 0.189, 13.077], [10.352, 10.372, 16.963], [0.915, 7.163, 16.296]]}, "run_times": ["melt and quench of 2 cells with the learned potential PET-MAD, 64 runs (162 atoms): 2,190 to 7,304 s each on 4 vCPUs (AMD EPYC, Intel Xeon).", "r²SCAN relaxation, 128 runs (162 atoms): 320 to 14,587 s each on 16 vCPUs (AMD EPYC, Intel Xeon).", "HSE06 single point, 3 runs (162 atoms): 591 to 923 s each on 16 vCPUs (AMD EPYC)."]}